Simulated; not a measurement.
{"formula": "TiNb2Te2Se4", "space_group": "Cm", "property": "orbital make-up of the electronic states", "method": {"name": "r²SCAN+rVV10, with Löwdin's projections of the states", "program": "our DFT code", "known_error": "In our tests on 61 crystals, our DFT code and VASP agreed within 0.05 eV on a centre and 1 point on a share nine times in ten, but another choice of orbitals often changes a share by 10 to 60% of itself, and typically moves a centre by 0.1 eV, or by 0.3 for an early metal's d and 0.7 for a metal's p."}, "notes": ["Our DFT code projects the states on free atoms' orbitals, made orthogonal by Löwdin's method, and our own script averages over energy, so counts and shares are approximate.", "A shell's centre is the mean energy of the middle 80% of its filled states, over all its element's atoms, and its marks are the means around their 10% and 90% points. Its count includes its share of the bonds, so a formally empty shell has one too.", "Energies are from the Fermi level, and states are counted down to −17 eV. A shell may have gaps between its marks, so its centre is a mean and needn't be a level. Weight in a distant band can pull a mark far out, and the centre too.", "Densities of states are of both spins, and are converged to about 5%, except beside narrow peaks and in dips. Those at the Fermi level are averaged over about 0.1 eV, so beside a steep edge they take in its tail.", "The rest of the states lies in shells that aren't named, such as most elements' outer s, or in no orbital, as between the atoms. Most metals' empty p shells aren't projected on, so their neighbours' counts and shares take in part of that weight.", "These states are calculated without spin–orbit coupling, which would split Se 4p and Te 5p.", "The remaining notes are on the crystal's structure and ground state.", "r²SCAN+rVV10 can give a metal moments that are too large, or that the real one lacks, and can choose the wrong order."], "values": {"filled_shells": {"Ti 3d": {"electrons_per_atom": 2.9, "centre_eV": -1.81, "lower_mark_eV": -5.7, "upper_mark_eV": -0.4}, "Nb 4d": {"electrons_per_atom": 4.0, "centre_eV": null, "lower_mark_eV": null, "upper_mark_eV": -0.7}, "Te 5s": {"electrons_per_atom": 1.8, "centre_eV": -10.99, "lower_mark_eV": -12.1, "upper_mark_eV": -7.2}, "Te 5p": {"electrons_per_atom": 4.3, "centre_eV": -2.6, "lower_mark_eV": -4.7, "upper_mark_eV": -0.7}, "Se 4p": {"electrons_per_atom": 4.3, "centre_eV": -3.04, "lower_mark_eV": -4.9, "upper_mark_eV": -1.3}}, "states_at_the_fermi_level_per_eV_per_atom": 0.38, "mean_states_per_eV_per_atom_in_ranges_from_the_fermi_level": {"−1.5 to 0 eV": 0.63, "−0.3 to 0 eV": 0.25, "0 to 0.3 eV": 0.55, "0 to 1.5 eV": 0.31}, "shares_at_the_fermi_level_percent": {"Nb 4d": 58, "Ti 3d": 15, "Se 4p": 13, "Te 5p": 9, "the rest": 5}, "states_at_the_fermi_level_per_eV_per_atom_of_its_element": {"Ti 3d": 0.5, "Nb 4d": 0.99, "Te 5s": 0.001, "Te 5p": 0.15, "Se 4p": 0.11}}, "structure": {"cell": {"a": 6.148, "b": 3.535, "c": 20.114, "beta": 95.86}, "sites": [["Ti", "2a", 0, 0, 0], ["Nb", "2a", 0.2142, 0, 0.6619], ["Nb", "2a", 0.4415, 0, 0.3408], ["Te", "2a", 0.2966, 0, 0.9085], ["Te", "2a", 0.3577, 0, 0.0918], ["Se", "2a", 0.081, 0, 0.2582], ["Se", "2a", 0.1358, 0, 0.4229], ["Se", "2a", 0.5198, 0, 0.5798], ["Se", "2a", 0.5746, 0, 0.7444]], "relaxed_in": "r²SCAN+rVV10", "starting_structure": "a calculated one from the Alexandria database"}, "ground_state": {"method": "r²SCAN+rVV10", "program": "our DFT code", "energy_above_hull_meV_per_atom": 100, "magnetic_order": "ferromagnetic"}, "notes_on_the_results": {"notes": ["Part of Nb 4d lies far down, among the s bands, which pull its lower mark down to −8.0 eV, and can pull its centre too, which comes out at −2.90 eV, so neither is given as a value.", "Within 1.5 eV of the Fermi level the density of states, per eV and atom and averaged over about 0.1 eV, is highest (0.95) at −1.20 eV. Within 1.5 eV of the Fermi level it is lowest (0.071) at +1.05 eV.", "The remaining notes are on the crystal's structure and ground state.", "The crystal's structure is within 0.1 Å of space group R3m.", "The crystal's relaxation began in space group P3m1 with 9 atoms in the primitive cell, and didn't keep that symmetry."]}, "run_times": {"this_property": ["Our DFT code, r²SCAN+rVV10 single point with density of states (36 atoms, 90 k-points, 456-point k-mesh for the density of states, spin-polarised): 41 min on 16 vCPUs (Intel Xeon)."]}}